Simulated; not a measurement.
{"formula": "IrTeSe4", "space_group": "C2/m", "property": "Bader charges", "method": {"name": "r²SCAN+rVV10, with Bader's analysis of the density", "program": "our DFT code", "known_error": "In our tests on over 100 crystals, our DFT code's and VASP's mean charges of an element differed by 0.01 e in the median, and by about 0.3 e at most, in perchlorates, where our DFT code's match a calculation with all the electrons."}, "notes": ["A Bader charge is not an oxidation state: in a salt it's usually smaller, and in an alloy it also counts how the atoms share the space.", "Our own script averages the atoms' charges, and gives any maximum of the density on a bond between two like atoms of a non-metal or metalloid to those atoms.", "Electrons between the atoms, as in an electride, count as an atom's unless the density has a maximum there.", "The values leave out spin–orbit coupling."], "structure": {"cell": {"a": 12.429, "b": 3.784, "c": 6.773, "beta": 119.91}, "sites": [["Ir", "2a", 0, 0, 0], ["Te", "2d", 0, 0.5, 0.5], ["Se", "4i", 0.1395, 0, 0.8334], ["Se", "4i", 0.3753, 0, 0.7413]], "relaxed_in": "r²SCAN+rVV10", "starting_structure": "a calculated one from the Alexandria database"}, "values": {"mean_charges_e": {"Ir": 0.28, "Te": 0.77, "Se": -0.26}, "mean_basin_volumes_Å3": {"Ir": 17.7, "Te": 22.6, "Se": 24.4}}, "ground_state": {"method": "r²SCAN+rVV10", "program": "our DFT code", "energy_above_hull_meV_per_atom": 56, "magnetic_order": "none"}, "run_times": {"this_property": ["Our DFT code, r²SCAN+rVV10 single point with Bader charges (6 atoms, 784 k-points): 13 s on 16 vCPUs (AMD EPYC)."]}}